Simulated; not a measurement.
{"formula": "Ag2HgSiSe4", "space_group": "I-42m", "property": "Bader charges", "method": {"name": "r²SCAN+rVV10, with Bader's analysis of the density", "program": "our DFT code", "known_error": "In our tests on over 100 crystals, our DFT code's and VASP's mean charges of an element differed by 0.01 e in the median, and by about 0.3 e at most, in perchlorates, where our DFT code's match a calculation with all the electrons."}, "notes": ["A Bader charge is not an oxidation state: in a salt it's usually smaller, and in an alloy it also counts how the atoms share the space.", "Our own script averages the atoms' charges, and gives any maximum of the density on a bond between two like atoms of a non-metal or metalloid to those atoms.", "The values leave out spin–orbit coupling.", "The remaining notes are on the crystal's structure and ground state.", "The ground state's two gaps alone don't show whether spin–orbit coupling has inverted the bands.", "r²SCAN+rVV10 puts Cu's and Ag's filled d levels too high, so such a compound's gap is typically 0.6 to 1.1 eV too narrow, and can close."], "values": {"mean_charges_e": {"Ag": 0.33, "Hg": 0.46, "Si": 2.18, "Se": -0.83}, "mean_basin_volumes_Å3": {"Ag": 23.2, "Hg": 26.9, "Si": 8.9, "Se": 30.3}}, "structure": {"cell": {"a": 5.827, "c": 11.976}, "sites": [["Ag", "4d", 0, 0.5, 0.25], ["Hg", "2a", 0, 0, 0], ["Si", "2b", 0, 0, 0.5], ["Se", "8i", 0.22, 0.22, 0.3834]], "relaxed_in": "r²SCAN+rVV10", "starting_structure": "a calculated one, made by putting other elements into a structure from the Materials Project or the Crystallography Open Database and relaxing it with the learned potential PET-OMat"}, "ground_state": {"method": "r²SCAN+rVV10", "program": "our DFT code", "energy_above_hull_meV_per_atom": 29, "magnetic_order": "none"}, "run_times": {"this_property": ["Our DFT code, r²SCAN+rVV10 single point with Bader charges (8 atoms, 200 k-points): 27 s on 4 vCPUs (Intel Xeon)."]}}